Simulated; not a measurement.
{"formula": "MgSn3", "space_group": "Pm-3m", "property": "optical response and colour of a metal", "method": {"name": "r²SCAN", "program": "dft", "known_error": "In our tests on 21 metals, its reflectance near 633 nm missed the measured one by 4 percentage points in the median, but by 19 to 28 in copper, TiN and AuAl₂, and in an earlier test by 38 in VN."}, "notes": ["The spectrum is that of independent particles, without local fields or spin–orbit coupling. The free electrons' damping isn't calculated, but taken as 0.1 eV. The transitions between bands are smeared by 0.1 eV, and their lifetimes, which would smooth peaks and dips, are left out.", "A reflectance is a flat surface's at normal incidence, and the colour is that of its mirror reflection in daylight. They and ε are means over polarisations. The film is free-standing and has that mean ε, and the sunlight is AM1.5G. The sphere is far smaller than the wavelength, and a value for a range is a mean over photon energy. The dip is the lowest clear local minimum from 390 to 750 nm, and its place is only rough.", "The lowest plasmon is taken as the first energy at which ε₁ rises through zero with an ε₂ under 2, or under 5 if that zero is sharp. The strongest peak of energy loss can lie far higher. Over 8 eV ε₁ often grazes zero, so the plasmon can be many eV wide, and another zero could have counted. Its energy hasn't been tested against measurement.", "The remaining notes are on the crystal's structure and ground state.", "r²SCAN puts grey tin, the reference for Sn, about 0.1 eV per atom too far below white tin, the metal (against the real difference in Mehl et al., arXiv:2010.07168). So a metal's formation energy can be about 0.1 eV too high for each Sn atom, as our fit to measured intermetallics also finds, with a wide scatter. That changes its energy above the hull only where elemental Sn is a competing phase."], "values": {"unscreened_plasma_energy_of_free_electrons_eV": 7.52, "lowest_plasmon_eV": 13.15, "interband_onset_eV": null, "reflectance_percent": {"450 nm": 80, "550 nm": 80, "633 nm": 89, "650 nm": 90}, "permittivity_at_633_nm": {"ε1": -35, "ε2": 13}, "dip_in_reflectance": {"wavelength_nm": 510, "reflectance_percent": 79}, "interband_ε2": {"0.5 eV": 366, "0.75 eV": 104, "1 eV": 72, "1.25 eV": 64, "1.5 eV": 35, "2 eV": 12, "3 eV": 10, "5 eV": 1.7}, "plasmonic_quality_−ε1/ε2_at_633_nm": 2.6, "colour_CIELAB": {"L*": 92, "a*": 4, "b*": 1, "C*": 4}, "sunlight_absorbed_by_an_opaque_piece_percent": 13, "daylight_through_a_10_nm_film_percent": 16, "absorption_of_a_small_sphere_in_water_um2_per_um3": {"400 to 700 nm": 6.0, "700 to 1350 nm": 1.0}, "mean_interband_ε2_from_800_to_2500_nm": 100}, "structure": {"cell": {"a": 4.672}, "sites": [["Mg", "1a", 0, 0, 0], ["Sn", "3c", 0, 0.5, 0.5]], "relaxed_in": "r²SCAN", "starting_structure": "a calculated one from the Materials Project"}, "ground_state": {"method": "r²SCAN", "program": "dft", "energy_above_hull_meV_per_atom": 186, "magnetic_order": "none"}, "notes_on_the_results": {"notes": ["With the transitions between bands, the lowest plasmon lies at 13.15 eV, where the mean ε₁ rises through zero and ε₂, with the free electrons' part, is 0.12.", "Up to 8 eV, the mean ε₂ of the transitions between bands has local peaks of 410 at 0.4 eV and 17 at 2.4 eV. It is already over 1 at 0.3 eV, the lowest energy that is looked at, so no onset is given. A clear window, in which it stays under 1 just above the plasmon, is looked for only where the plasmon lies under 5 eV.", "The absorption of a small sphere of it in water has no strong, clear peak between 0.5 and 5 eV, but rises to 53 μm² per μm³ by 5 eV. The sphere's plasmon needs ε₁ near −3.5 and a small ε₂."]}, "run_times": {"this_property": ["r²SCAN single point with independent-particle optics (4 atoms, 9×9×9 k-mesh, 57 bands, k·p interpolation between the k-points): 28 s on 4 vCPUs (AMD EPYC)."]}}